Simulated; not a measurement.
{"formula": "Zr4Pt2N", "space_group": "Fd-3m", "property": "optical response and colour of a metal", "method": {"name": "r²SCAN", "program": "dft", "known_error": "In our tests on 21 metals, its reflectance near 633 nm missed the measured one by 4 percentage points in the median, but by 19 to 28 in copper, TiN and AuAl₂, and in an earlier test by 38 in VN."}, "notes": ["The spectrum is that of independent particles, without local fields or spin–orbit coupling. The free electrons' damping isn't calculated, but taken as 0.1 eV. The transitions between bands are smeared by 0.1 eV, and their lifetimes, which would smooth peaks and dips, are left out.", "A reflectance is a flat surface's at normal incidence, and the colour is that of its mirror reflection in daylight. They and ε are means over polarisations. The film is free-standing and has that mean ε, and the sunlight is AM1.5G. The sphere is far smaller than the wavelength, and a value for a range is a mean over photon energy. The dip is the lowest clear local minimum from 390 to 750 nm, and its place is only rough.", "The lowest plasmon is taken as the first energy at which ε₁ rises through zero with an ε₂ under 2, or under 5 if that zero is sharp. The strongest peak of energy loss can lie far higher. Over 8 eV ε₁ often grazes zero, so the plasmon can be many eV wide, and another zero could have counted. Its energy hasn't been tested against measurement."], "structure": {"origin_choice": 2, "cell": {"a": 12.514}, "sites": [["Zr", "16c", 0, 0, 0], ["Zr", "48f", 0.4427, 0.125, 0.125], ["Pt", "32e", 0.2194, 0.2194, 0.2194], ["N", "16d", 0.5, 0.5, 0.5]], "relaxed_in": "r²SCAN", "starting_structure": "a calculated one from the Materials Project"}, "values": {"unscreened_plasma_energy_of_free_electrons_eV": 1.01, "lowest_plasmon_eV": 14.43, "interband_onset_eV": null, "reflectance_percent": {"450 nm": 43, "550 nm": 44, "633 nm": 49, "650 nm": 48}, "permittivity_at_633_nm": {"ε1": 4.4, "ε2": 18}, "dip_in_reflectance": {"wavelength_nm": 420, "reflectance_percent": 41}, "interband_ε2": {"0.5 eV": 56, "0.75 eV": 56, "1 eV": 42, "1.25 eV": 28, "1.5 eV": 27, "2 eV": 19, "3 eV": 13, "5 eV": 11}, "colour_CIELAB": {"L*": 73, "a*": 4, "b*": 3, "C*": 5}, "sunlight_absorbed_by_an_opaque_piece_percent": 47, "daylight_through_a_10_nm_film_percent": 30, "absorption_of_a_small_sphere_in_water_um2_per_um3": {"400 to 700 nm": 14, "700 to 1350 nm": 5.4}, "mean_interband_ε2_from_800_to_2500_nm": 41}, "ground_state": {"method": "r²SCAN", "program": "dft", "energy_above_hull_meV_per_atom": 1, "magnetic_order": "none"}, "notes_on_the_results": {"notes": ["The mean ε₁ first rises through zero at 1.24 eV, but with an ε₂ of 29 that is too damped to count as a plasmon. The lowest zero that is sharp, or has little loss, is the plasmon at 14.43 eV.", "Up to 8 eV, the mean ε₂ of the transitions between bands has a local peak of 8.5 at 6.5 eV. It is already over 1 at 0.3 eV, the lowest energy that is looked at, so no onset is given. A clear window, in which it stays under 1 just above the plasmon, is looked for only where the plasmon lies under 5 eV.", "The absorption of a small sphere of it in water has no strong, clear peak between 0.5 and 5 eV, but rises to 49 μm² per μm³ by 5 eV. The sphere's plasmon needs ε₁ near −3.5 and a small ε₂."]}, "run_times": {"this_property": ["r²SCAN single point with independent-particle optics (28 atoms, 5×5×5 k-mesh, 264 empty bands): 26 min on 16 vCPUs (AMD EPYC)."]}}